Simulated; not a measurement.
{"formula": "K2SnSe3", "space_group": "P-1", "property": "refractive index and optical absorption", "method": {"name": "r²SCAN+rVV10 by independent particles, moved to HSE06's gap, without excitons, local fields, phonons or spin–orbit coupling", "program": "dft", "known_error": "In our tests on 54 crystals with direct gaps over 1.2 eV, it missed the refractive index measured below the gap by 3% on average, while Abbe numbers were about a quarter too high, and absorption near the edge was often only half the measured."}, "notes": ["The onsets share the error of HSE06's gap. In our tests on 150 semiconductors to which it gave 1 to 4 eV, HSE06 missed the measured gap by 0.3 eV on average, and was up to about 1 eV too narrow in ionic ones.", "The remaining notes are on the crystal's structure and ground state.", "A real form can lie above another if it is made at high pressure or temperature. DFT can also misrank two forms, as r²SCAN puts rutile above anatase, and hcp Co above bcc.", "The gap in r²SCAN+rVV10 is typically 20 to 30% too narrow, by our tests."], "caution": "Some of these results are doubtful; see the notes after them.", "structure": {"cell": {"a": 6.83, "b": 7.545, "c": 8.573, "alpha": 75.65, "beta": 75.42, "gamma": 67.86}, "sites": [["K", "2i", 0.1094, 0.2087, 0.1071], ["K", "2i", 0.3673, 0.5247, 0.3121], ["Sn", "2i", 0.3464, 0.065, 0.6908], ["Se", "2i", 0.1438, 0.4097, 0.7123], ["Se", "2i", 0.2698, 0.9448, 0.4578], ["Se", "2i", 0.3616, 0.8067, 0.9356]], "relaxed_in": "r²SCAN+rVV10", "starting_structure": "a calculated one from the Materials Project"}, "values": {"refractive_index_at_long_wavelengths": 2.18, "electronic_permittivity": 4.75, "refractive_index_at_589_nm": 2.35, "refractive_index_at_589_nm_by_polarisation": {"at 31° from a": 2.26, "at 44° from c": 2.38, "at 34° from b": 2.4}, "birefringence_at_long_wavelengths": 0.133, "birefringence_at_589_nm": 0.141, "abbe_number": null, "onset_of_direct_absorption_at_1_per_μm_eV": 2.67, "onset_above_band_gap_eV": 0.06, "onset_of_direct_absorption_at_10_per_μm_eV": 3.02, "direct_absorption_at_589_nm_per_μm": 0, "efficiency_of_an_ideal_solar_cell_0.5_μm_thick_by_direct_absorption_percent": 9.1}, "ground_state": {"method": "r²SCAN+rVV10", "program": "dft", "energy_above_hull_meV_per_atom": 8, "magnetic_order": "none"}, "notes_on_the_results": {"notes": ["Every transition is moved up by 0.52 eV, which makes the least direct gap 2.61 eV, as in HSE06. That is also its band gap.", "The transition across r²SCAN+rVV10's least direct gap, at Γ, is allowed: its Kane energy 2|p|²/m is 1.55 eV, as a mean over polarisations.", "Some polarisation reaches 1 per μm at 2.62 eV, and at 2.87 eV all of them do, a spread of 0.25 eV. The first polarisation lies at 5° from a and the last perpendicular to the ac plane, 88° apart.", "Up to 10 eV, the mean ε₂, smoothed, has 5 peaks, of which the lowest in energy and the most prominent are 3.2 at 3.5 eV, 3.9 at 4.4 eV, 7.0 at 6.3 eV and 6.0 at 7.4 eV.", "The mean index rises by 0.1961 from 656 to 486 nm, for an Abbe number of 6.9, which doesn't count, since the crystal absorbs at or near those wavelengths.", "Sunlight (AM1.5G) offers 4.9 mA/cm² above the band gap of 2.61 eV, of which a film 500 nm thick on a mirror, with no reflection at its front, absorbs 4.3. With only the radiative loss of a perfect absorber with that gap, a film's efficiency would be 9.1%.", "Spin–orbit coupling, which is left out, narrows the least direct gap by 0.06 eV, and may move the onsets by as much.", "The remaining notes are on the crystal's structure and ground state.", "The crystal lies 8 meV per atom above another structure of this formula, one built by analogy with a form of K₂SnTe₃, in space group Cmce."]}, "run_times": {"this_property": ["HSE06 single point with band energies (12 atoms, 36 k-points, bands at 7 k-points): 24 s on 32 vCPUs (AMD EPYC).", "r²SCAN+rVV10 single point with independent-particle optics, 2 runs (12 atoms, 48 k-points): 21 s (1 k-point for the optics, 24 empty bands) and 4.1 min (68 empty bands) on 16 vCPUs (AMD EPYC).", "Together these used 84 vCPU-minutes."]}}